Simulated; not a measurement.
{"formula": "RbBiPo2", "space_group": "R-3m", "property": "relaxed structure and formation energy", "method": {"name": "r²SCAN+rVV10", "program": "dft", "known_error": "On compounds with a large volume per atom in our tests, it missed measured formation enthalpies by 0.06 eV per atom and volumes by 1.7% on average."}, "notes": ["A learned potential took the relaxation's first steps, and DFT finished it. No distortion of lower symmetry was looked for, except any that an order of spins or orbitals brings, so the crystal may be unstable against one.", "The hull is built from a list of measured and predicted phases of these elements, in the same method. Most of those were relaxed by a learned potential and then loosely by DFT, which in a few left the potential's cell as it was.", "Without spin–orbit coupling, which lowers free atoms of Tl, Pb, Bi and Po, the cohesive energy is too high.", "The density takes Po's mass number as 209.", "Our list of phases has no other structure of this formula, so none was compared.", "Nearly all the compounds of Po from which the hull is built are copies of like elements' compounds, so a missing competing phase is likelier than usual.", "Polonium has no stable isotope, so this crystal is radioactive.", "Without spin–orbit coupling, the gap in r²SCAN+rVV10 of a compound of Pb, Bi or Po can be far wider than the real one, as it is in PbTe and Bi₂Te₃.", "With spin–orbit coupling a gap in r²SCAN+rVV10 is usually too narrow, so it needn't be nearer the real one than the gap without."], "values": {"formation_energy_eV_per_atom": -0.563, "energy_above_hull_meV_per_atom": 0, "cohesive_energy_eV_per_atom": 2.63, "band_gap_eV": 0.74, "gap_is_direct": false, "least_direct_gap_eV": 0.86, "density_g_per_cm3": 7.23, "volume_Å3_per_atom": 40.89, "magnetic_order": "none", "formation_energy_with_spin_orbit_eV_per_atom": -0.462, "band_gap_with_spin_orbit_eV": 0.0, "states_at_fermi_level_with_spin_orbit_per_eV_per_atom": null, "dimensions_of_bonding": 3, "is_polar": false, "nearest_neighbours_Å": {"Bi–Po": 3.24, "Rb–Po": 3.71}, "neighbours": {"Rb": "6 Po at 3.71 Å [octahedron, angles 78 to 102°]", "Bi": "6 Po at 3.24 Å [octahedron]", "Po": "3 Bi at 3.24 Å and 3 Rb at 3.71 Å"}, "lowest_mixture_of_other_formulas": [{"formula": "Rb3BiPo3", "space_group": "P2_13", "share_of_atoms": 0.583, "formation_energy_eV_per_atom": -0.796, "structure_is_by_analogy": true}, {"formula": "Bi2Po3", "space_group": "R-3m", "share_of_atoms": 0.417, "formation_energy_eV_per_atom": -0.162, "structure_is_by_analogy": true}], "energy_above_that_mixture_meV_per_atom": -32}, "structure": {"cell": {"a": 4.66, "c": 26.093}, "sites": [["Rb", "3a", 0, 0, 0], ["Bi", "3b", 0, 0, 0.5], ["Po", "6c", 0, 0, 0.2355]], "relaxed_in": "r²SCAN+rVV10", "before_relaxation": {"source": "a guess, made by putting other elements into another crystal's structure, with its cell estimated from like compounds, by learned potentials and a fit to DFT's volumes", "space_group": "R-3m", "cell": {"a": 4.745, "c": 26.315}, "sites": [["Rb", "3a", 0, 0, 0], ["Bi", "3b", 0, 0, 0.5], ["Po", "6c", 0, 0, 0.2366]]}}, "notes_on_the_results": {"notes": ["The values with spin–orbit coupling rest on a further run, with no atom moved. All the others leave it out. In our tests on four compounds of Pb, formation energies lay 0.12 eV per atom below measured enthalpies on average without the coupling, and 0.03 below with it. The states vary steeply with energy near the Fermi level, so their average can be far from the density at that level itself.", "The formation energy is relative to bcc Rb, rhombohedral Bi and simple cubic Po.", "The relaxed crystal is itself among the listed phases, one built by analogy with a form of NaBiTe₂.", "No moments survive from a start with parallel spins.", "The band gap is indirect, from a point near k = (0.09, 0.09, 0) to the zone-boundary point k = (0, 0, 1.5). The least direct gap lies at the zone-boundary point k = (0, 0, 1.5). Here k is in the reciprocal axes of the conventional cell.", "With spin–orbit coupling it has no gap, as the valence and conduction bands overlap by at least 0.03 eV."]}, "run_times": {"relaxation_and_ground_state": ["The learned potential PET-MAD, first guess at the structure, which DFT may not use (4 atoms): 8 s on 4 vCPUs (AMD EPYC).", "r²SCAN+rVV10 single point, 2 runs (4 atoms): 11 s (81 k-points) and 35 s (50 k-points, spin-polarised) on 4 vCPUs (Intel Xeon).", "r²SCAN+rVV10 relaxation, 2 runs (4 atoms): 79 s (256 k-points, 9 steps) and 95 s (108 k-points, 13 steps) on 4 vCPUs (Intel Xeon).", "r²SCAN+rVV10 single point with band energies, 2 runs (4 atoms, 196 k-points): 13 s (bands at 18 k-points) and 22 s (bands at 95 k-points) on 4 vCPUs (Intel Xeon).", "r²SCAN+rVV10+SOC single point with band energies (4 atoms, 81 k-points, bands at 9 k-points): 54 s on 4 vCPUs (Intel Xeon).", "r²SCAN+rVV10+SOC single point with density of states (4 atoms, 1,323 k-points): 37 s on 16 vCPUs (AMD EPYC).", "Together these used 31 vCPU-minutes."]}}